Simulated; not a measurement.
{"formula": "Hg7SnP4Br6", "space_group": "P2_13", "property": "orbital make-up of the electronic states", "method": {"name": "r²SCAN+rVV10, with Löwdin's projections of the states", "program": "our DFT code", "known_error": "In our tests on 61 crystals, our DFT code and VASP agreed within 0.05 eV on a centre and 1 point on a share nine times in ten, but another choice of orbitals often changes a share by 10 to 60% of itself, and typically moves a centre by 0.1 eV, or by 0.3 for an early metal's d and 0.7 for a metal's p."}, "notes": ["Our DFT code projects the states on free atoms' orbitals, made orthogonal by Löwdin's method, and our own script averages over energy, so counts and shares are approximate.", "A shell's centre is the mean energy of the middle 80% of its filled states, over all its element's atoms, and its marks are the means around their 10% and 90% points. Its count includes its share of the bonds, so a formally empty shell has one too.", "Energies are from the valence-band top, and states are counted down to −17 eV. A shell may have gaps between its marks, so its centre is a mean and needn't be a level. Weight in a distant band can pull a mark far out, and the centre too.", "The shares of the highest filled and the lowest empty state are means over any states that are degenerate with them. Those within 0.3 eV can differ, since a flatter band nearby can outweigh that state.", "These states are calculated without spin–orbit coupling, which would split Br 4p, Hg 5d and Sn 5p.", "The remaining notes are on the crystal's structure and ground state.", "The gap in r²SCAN+rVV10 is typically 20 to 30% too narrow, by our tests."], "caution": "Some of these results are doubtful; see the notes after them.", "structure": {"cell": {"a": 12.534}, "sites": [["Hg", "4a", 0.0395, 0.0395, 0.0395], ["Hg", "12b", 0.0039, 0.752, 0.9301], ["Hg", "12b", 0.0765, 0.3204, 0.0961], ["Sn", "4a", 0.7605, 0.7605, 0.7605], ["P", "4a", 0.1493, 0.1493, 0.1493], ["P", "4a", 0.4305, 0.4305, 0.4305], ["P", "4a", 0.5309, 0.5309, 0.5309], ["P", "4a", 0.9299, 0.9299, 0.9299], ["Br", "12b", 0.0224, 0.7575, 0.6811], ["Br", "12b", 0.0564, 0.7979, 0.1907]], "relaxed_in": "r²SCAN+rVV10", "starting_structure": "a measured one from the Crystallography Open Database"}, "values": {"filled_shells": {"Hg 5d": {"electrons_per_atom": 9.9, "centre_eV": -6.2, "lower_mark_eV": -7.2, "upper_mark_eV": -5.4}, "Sn 5s": {"electrons_per_atom": 1.9, "centre_eV": -4.73, "lower_mark_eV": -8.0, "upper_mark_eV": -0.1}, "Sn 5p": {"electrons_per_atom": 1.6, "centre_eV": null, "lower_mark_eV": null, "upper_mark_eV": -0.8}, "P 3p": {"electrons_per_atom": 4.0, "centre_eV": null, "lower_mark_eV": null, "upper_mark_eV": -0.6}, "Br 4p": {"electrons_per_atom": 5.6, "centre_eV": -1.62, "lower_mark_eV": -3.9, "upper_mark_eV": -0.5}}, "shares_within_0.3_eV_of_the_valence_band_top_percent": {"Br 4p": 59, "Sn 5s": 15, "P 3p": 14, "Sn 5p": 5, "Hg 5d": 3, "the rest": 5}, "shares_within_0.3_eV_of_the_conduction_band_bottom_percent": {"P 3p": 19, "Br 4p": 6, "Sn 5p": 4, "Hg 5d": 3, "the rest": 68}, "shares_of_the_highest_filled_state_percent": {"Br 4p": 58, "Sn 5s": 18, "P 3p": 12, "Sn 5p": 5, "Hg 5d": 2, "the rest": 4}, "shares_of_the_lowest_empty_state_percent": {"P 3p": 14, "Hg 5d": 5, "Br 4p": 4, "Sn 5p": 2, "the rest": 75}}, "ground_state": {"method": "r²SCAN+rVV10", "program": "our DFT code", "energy_above_hull_meV_per_atom": 0, "magnetic_order": "none"}, "notes_on_the_results": {"notes": ["Part of Sn 5p lies far down, among the s bands, which pull its lower mark down to −13.9 eV, and can pull its centre too, which comes out at −3.86 eV, so neither is given as a value.", "Part of P 3p lies far down, among the s bands, which pull its lower mark down to −7.3 eV, and can pull its centre too, which comes out at −2.94 eV, so neither is given as a value.", "The rest of the states lies in shells that aren't named, such as most elements' outer s, or in no orbital, as between the atoms. At the conduction-band bottom it is so large that the named shells are a poor description. Most metals' empty p shells aren't projected on, so their neighbours' counts and shares take in part of that weight."]}, "run_times": {"this_property": ["Our DFT code, r²SCAN+rVV10 single point with density of states (72 atoms, 3×3×3 k-mesh, 5×5×5 k-mesh for the density of states): 17 min on 16 vCPUs (Intel Xeon)."]}}